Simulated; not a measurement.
{"formula": "Cu7Ag", "space_group": "Cmmm", "property": "optical response and colour of a metal", "method": {"name": "r²SCAN", "program": "dft", "known_error": "In our tests on 21 metals, its reflectance near 633 nm missed the measured one by 4 percentage points in the median, but by 19 to 28 in copper, TiN and AuAl₂, and in an earlier test by 38 in VN."}, "notes": ["The spectrum is that of independent particles, without local fields or spin–orbit coupling. The free electrons' damping isn't calculated, but taken as 0.1 eV. The transitions between bands are smeared by 0.1 eV, and their lifetimes, which would smooth peaks and dips, are left out.", "A reflectance is a flat surface's at normal incidence, and the colour is that of its mirror reflection in daylight. They and ε are means over polarisations. The film is free-standing and has that mean ε, and the sunlight is AM1.5G. The sphere is far smaller than the wavelength, and a value for a range is a mean over photon energy.", "r²SCAN puts the filled d bands of Cu too high, so any transitions from them begin too low, in a true metal by some tenths of an eV.", "The lowest plasmon is taken as the first energy at which ε₁ rises through zero with an ε₂ under 2, or under 5 if that zero is sharp. The strongest peak of energy loss can lie far higher. Over 8 eV ε₁ often grazes zero, so the plasmon can be many eV wide, and another zero could have counted. Its energy hasn't been tested against measurement."], "values": {"unscreened_plasma_energy_of_free_electrons_eV": 8.81, "least_unscreened_plasma_energy_over_polarisations_eV": 8.7, "polarisation_of_plasmon_and_onset": "none, as they are those of the mean ε", "lowest_plasmon_eV": 9.44, "interband_onset_eV": null, "reflectance_percent": {"450 nm": 57, "550 nm": 66, "633 nm": 72, "650 nm": 74}, "permittivity_at_633_nm": {"ε1": -10, "ε2": 7.8}, "interband_ε2": {"0.5 eV": 7.1, "0.75 eV": 2.1, "1 eV": 0.92, "1.25 eV": 0.48, "1.5 eV": 0.32, "2 eV": 7.1, "3 eV": 6.5, "5 eV": 6.3}, "plasmonic_quality_−ε1/ε2_at_633_nm": 1.3, "colour_CIELAB": {"L*": 85, "a*": 0, "b*": 9, "C*": 9}, "sunlight_absorbed_by_an_opaque_piece_percent": 19, "daylight_through_a_10_nm_film_percent": 41, "width_of_hyperbolic_range_eV": 0.0, "absorption_of_a_small_sphere_in_water_um2_per_um3": {"400 to 700 nm": 29, "700 to 1350 nm": 1.0}, "mean_interband_ε2_from_800_to_2500_nm": 1.6}, "structure": {"cell": {"a": 5.189, "b": 10.359, "c": 3.631}, "sites": [["Cu", "2a", 0, 0, 0], ["Cu", "4i", 0, 0.2456, 0], ["Cu", "8q", 0.2419, 0.1298, 0.5], ["Ag", "2b", 0.5, 0, 0]], "relaxed_in": "r²SCAN", "starting_structure": "a calculated one from the Open Quantum Materials Database"}, "ground_state": {"method": "r²SCAN", "program": "dft", "energy_above_hull_meV_per_atom": 57, "magnetic_order": "none"}, "notes_on_the_results": {"notes": ["The DFT code found the electrons' ground state again for the spectrum, with its own PAW datasets, at the structure that an earlier build had relaxed. The spectrum's ε₁ includes, at each photon energy, the part from the empty bands above those that are summed, and from the atoms' cores where their datasets allow that.", "The free electrons' plasma energy is 8.81 eV (8.8 along a, 8.7 along b and 9.0 along c). With the transitions between bands, the lowest plasmon lies at 9.44 eV, where the mean ε₁ rises through zero and ε₂, with the free electrons' part, is 2.0.", "Up to 8 eV, the mean ε₂ of the transitions between bands has local peaks of 7.4 at 2.2 eV and 7.1 at 4.7 eV. It is already over 1 at 0.3 eV, the lowest energy that is looked at, so no onset is given. But it falls under 1 higher up. Counting only energies below 5 eV, it stays there longest from 0.98 eV, and that stretch ends at 1.65 eV. A clear window, in which it stays under 1 just above the plasmon, is looked for only where the plasmon lies under 5 eV.", "Between 0.5 and 5 eV, a small sphere of it in water absorbs with its most prominent peak at 3.87 eV, where its cross-section for each volume is 69 μm² per μm³ and ε is −1.5 + 5.2i for the polarisation that absorbs most. The sphere's plasmon needs ε₁ near −3.5 and a small ε₂.", "The remaining notes are on the crystal's structure and ground state.", "Another structure of this formula, one from OQMD in space group Pmmm, lies 6 meV per atom below the crystal."]}, "run_times": {"this_property": ["r²SCAN single point with independent-particle optics (8 atoms, 576 k-points, 34 empty bands, k·p interpolation between 288 of the k-points): 51 s on 16 vCPUs (Intel Xeon)."]}}